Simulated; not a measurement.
{"kind": "the pinning of a ferroelectric domain wall by a point defect", "material": "Hf₀.₅Zr₀.₅O₂ (ordered, in planes that alternate along c)", "phase": "the polar orthorhombic phase (Pca2₁), with its long axis a, its polar and spacer layers of oxygen stacked along b, and its polar axis c. Its non-polar parent is taken as the cubic fluorite", "condition": "a bulk crystal strained across its polar axis, by +1% in both directions, with c relaxed, as in a film", "wall": "180° wall on (010), with the tetragonal pattern kept and the polar layers in register", "domains": "B is A under the operation (−a,b,−c) about a cation's site of the cubic fluorite. The tetragonal pattern is the oxygen columns' alternating shift along a.", "route": "As the wall moves, each oxygen stays within its own tetrahedron of cations.", "defect": "a vacancy of O, with a charge of +2", "site": "at (0.25, 0.75, 0.25) of the non-polar parent's cell. The oxygen's site has 3 cation neighbours in A and 3 in B", "method": "Plane-wave PAW DFT at 0 K, with no applied field and no zero-point energy, in our DFT code, whose builds are named with the runs below. The main method is r²SCAN+rVV10, on whose forces the structures were relaxed. The periodic cell has 216 sites and two walls, and is 46 Å long. Its vectors are held at the clean cell's, midway through a step. The defect repeats every 7.3 Å along the wall, one to 53 Å², and every energy is for that area. A uniform background balances its charge, with no correction. Its images make a charged sheet, whose field can attract a wall that is more polarisable than a domain. One wall was put at 4 places, 5.1 Å apart. At each, the defect began on its own site, wherever the switching had carried that, and its diffusion wasn't searched. Deep in a domain the defect lies 12.8 Å or more from either wall. Each time DFT relaxed it, the learned potential PET-MAD then relaxed 11 shaken copies, and DFT tried the lowest other forms that it found, and those from the wall's other places, if any. PET-MAD also relaxed up to 23 starts each time with one nearby oxygen moved by about 1 Å. DFT tried up to three low forms from those, and any like forms from the other places, short of a hop, which lowered none of the structures. Switching carries the defect along, and a wall that leaves it behind wasn't calculated. A wall's stated distance leaves out any slide or lean of under a fifth of a step. At its lowest place, the host's moves and any empty site count from a clean cell whose wall lies only about there, which can shift them by 0.1 Å or more. A climbing elastic band joins each place to the next. It began on the clean wall's path, and on another too where PET-MAD found a lower one from other orders of the moving rows. The values in r²SCAN, PBEsol, LDA and HSE06 are single points on the main method's structures, stretched to each one's own lattice, which tend to agree better than separate relaxations would. At this wall the LDA can favour the form halfway through a step, where it usually has no point. So its barriers, which count from a band's ends, can lie far under its highest climbs, as they did by 21 to 69% in three alloys that are rich in Zr. Our DFT code's energies are on a shifted 2×2×1 k-mesh, at a cutoff of 540 eV (510 in HSE06). Its search for lower electronic states was on for each of those points, which were closed shells, without spin.", "numerical_checks": "For 55 cases in AlN, GaN and ZnO, a cell of 1.5 or 2 times the area, with longer columns, changed 54 bindings by 0.012 eV on average (7% of their mean size, and 0.15 eV at most, though some under 0.04 eV rose by half or more), and one by 0.22 eV, or 46% (GaN's N vacancy with a charge of +3, which took another form in the wider cell). But the barrier through the defect, less the clean wall's, fell in 46 of the 47 that have one, on average by about 100% of its mean size, and in nine enough to change its sign. For three defects in PbTiO₃, at 2.25 times the area, those two changes were 27% and 87%. For six at HfO₂'s Pbca wall, at twice the area, they were 7% and 104%, and for a charged vacancy the second changed sign. At another of HfO₂'s (010) walls three bindings fell by 8 to 38%, most for a charged vacancy that had held the wall partway through a step. So barriers, and such bindings, hold only for the cell that is named. Other walls of fluorites, and the niobates, hadn't been compared so. In 16 cases VASP's bindings on the same structures differed by 4% on average. Three times as many shaken copies changed none of 15 defects in AlN, HfO₂ and PbTiO₃ by over 1 meV, but shakes can miss a lower form altogether. Only fluorites can have had such starts, and the method says if they did. ", "series": ["The 180° wall on (010), with the tetragonal pattern kept and the polar layers in register, moving so that each oxygen stays within its own tetrahedron of cations, in Hf₀.₅Zr₀.₅O₂ (ordered, in planes that alternate along c), a bulk crystal strained across its polar axis, by +1% in both directions, with c relaxed, as in a film, with a defect at (0.25, 0.75, 0.25) of the non-polar parent's cell, in a supercell of 216 sites, changing the defect", "The 180° wall on (010), with the tetragonal pattern kept and the polar layers in register, moving so that each oxygen stays within its own tetrahedron of cations, in Hf₀.₅Zr₀.₅O₂ (ordered, in planes that alternate along c), with a vacancy of O, with a charge of +2, at (0.25, 0.75, 0.25) of the non-polar parent's cell, changing the biaxial strain"], "lab_check": "No measured wall energy, barrier or binding energy was found for HfO₂ or ZrO₂, so these values are unchecked. Of the first twelve 180° walls calculated in Hf₀.₅Zr₀.₅O₂, the main method's lowest is the one that is locally Pbca, which is the one that has been imaged (PMC8814215). That is a weak test, since earlier calculations agree. A preprint's line scans find more La at two of HfO₂'s walls than in the domains (arXiv:2603.15041), and our mark, set beforehand, was that La paired with a vacancy binds by over 0.05 eV at more than half of the walls. It does so at four of the six that were calculated, one of them by only 0.07 eV, and the other two give no binding, since the vacancy hops. That too is weak, as it tests only a sign, and our rule for telling a hop was settled after those runs.", "doubts": ["Some of these results are doubtful; see the notes after them."], "frame": "The wall lies in the xy plane, with the domain A above it and B below, and a step moves it upwards, so that B grows. From the non-polar parent, A's cations are shifted against its anions towards +x, and B's towards −x, and at a 90° wall both towards +z as well. A row is a line of atoms along x.", "meanings": "The binding energy is how far the lowest of the wall's places lies below the defect deep in the domain that it prefers. It's about zero or negative for a defect that repels the wall. It's counted from the named site, and another may be far lower even in a domain. The highest climb is the largest rise from any place to a later one as the wall passes, where steps beyond those calculated are taken to have the clean barrier.", "binding_energy_eV": {"r²SCAN+rVV10": 0.537, "r²SCAN": 0.468, "PBEsol": 0.485, "LDA": 0.557, "HSE06": 0.451}, "energy_deep_in_B_less_that_deep_in_A_eV": {"r²SCAN+rVV10": 0.016, "r²SCAN": 0.023, "PBEsol": 0.007, "LDA": 0.004, "HSE06": 0.012}, "clean_wall's_barrier_eV": {"r²SCAN+rVV10": 0.187, "r²SCAN": 0.203, "PBEsol": 0.179, "LDA": 0.138, "HSE06": 0.206}, "highest_climb_to_pass_the_defect_upwards_and_downwards_eV": {"r²SCAN+rVV10": [0.74, 0.724], "r²SCAN": [0.693, 0.671], "PBEsol": [0.671, 0.664], "LDA": [0.7, 0.695], "HSE06": [0.669, 0.657]}, "agreement": "The methods agree on the sign of the defect's binding energy to the wall, and span 19% of the largest value. The methods agree on the sign of the highest climb to pass the defect, in the harder direction, less the clean wall's barrier, and span 18% of the largest value.", "as_the_wall_passes": {"states": ["defect deep in A", "wall 7.7 Å below the defect", "top of band 1", "wall about centred on the defect", "top of band 2", "wall 7.6 Å above the defect", "defect deep in B"], "energies_eV": {"r²SCAN+rVV10": [0.0, -0.059, -0.045, -0.537, -0.005, -0.019, 0.016], "r²SCAN": [0.0, -0.055, -0.027, -0.468, 0.014, -0.008, 0.023], "PBEsol": [0.0, -0.048, -0.009, -0.485, 0.019, -0.017, 0.007], "LDA": [0.0, -0.053, -0.031, -0.557, -0.008, -0.031, 0.004], "HSE06": [0.0, -0.061, -0.028, -0.451, 0.011, -0.018, 0.012]}}, "in_r²SCAN+rVV10": {"clean_wall_energy_mJ_per_m2": 322, "single_domain": {"lattice_Å": {"a": 5.303, "b": 5.089, "c": 5.032}, "tensile_stress_GPa": {"a": 4.4, "b": 4.6, "c": 0.0}, "change_of_polarisation_as_the_wall_passes_by_Berry_phases_µC_per_cm2": 100.6}, "deep_in_A": {"a vacancy of O": {"distances_of_the_nearest_counter_ions_from_the_empty_site_Å": [2.29, 2.32, 2.42, 3.18]}, "furthest_move_of_a_host_atom": "O, by 0.39 Å"}, "deep_in_B": {"a vacancy of O": {"distances_of_the_nearest_counter_ions_from_the_empty_site_Å": [2.28, 2.31, 2.44, 3.23]}, "furthest_move_of_a_host_atom": "O, by 0.38 Å"}, "at_the_lowest_of_the_wall's_places": {"a vacancy of O": {"distances_of_the_nearest_counter_ions_from_the_empty_site_Å": [2.13, 2.18, 2.67, 2.67]}, "furthest_move_of_a_host_atom": "O, by 0.59 Å"}}, "from_the_last_filled_level_to_the_first_empty_one_on_the_k-mesh_deep_in_A_deep_in_B_and_at_the_lowest_place_eV": {"about": "The charged sheet bends the bands across this cell, which can narrow these by 1 eV or more, and in a squat cell its images can widen them. So they're neither the crystal's gap nor a lone defect's level.", "r²SCAN+rVV10": [2.82, 2.76, 3.12], "HSE06": [3.8, 3.74, 4.11], "with_the_walls_and_no_defect": {"r²SCAN+rVV10": 4.42, "HSE06": 5.54}}, "structure_in_r²SCAN+rVV10": {"about": "The atoms within 3.9 Å of the defect at the lowest of the wall's places, in Å from it.", "atoms": ["Hf -1.275 0.910 -1.439", "Zr 1.348 0.882 1.474", "O -0.028 -0.703 -2.091", "O 0.068 -0.730 2.087", "O 0.031 2.290 -0.014", "O -2.241 -0.759 -0.146", "O 2.326 -0.782 0.210", "Hf -1.340 -1.923 1.272", "Zr 1.408 -1.883 -1.263", "O 0.029 -2.800 0.005", "O -2.505 1.824 -0.017", "O 2.600 1.812 0.055", "O -0.158 1.908 2.529", "O 0.192 1.922 -2.540", "O 2.601 -0.175 -2.533", "O -2.370 -0.143 -2.783", "O -2.555 -0.169 2.625", "O 2.390 -0.121 2.882", "Hf -1.219 3.413 1.261"]}, "notes_on_the_results": {"doubts": ["The potential steps by 0.03 V at the wall, and the periodic cell distorts that, which can move this charged defect's energies by about 0.03 eV.", "From 2 of its places all or part of the flat wall leant or moved, as it relaxed or in the search for lower forms.", "At its lowest place the wall is partway through a step. Holding it there costs more for a larger area, so the binding depends on the defects' spacing."]}, "run_times": ["r²SCAN+rVV10 relaxation of the unit cell in our DFT code, with starts or steps proposed by the learned potential PET-MAD, and its Berry phases, 2 runs (12 atoms): 55 to 118 s each on 8 vCPUs (AMD EPYC).", "r²SCAN+rVV10 relaxations and elastic bands of a clean wall in our DFT code, with starts or steps proposed by the learned potential PET-MAD and a rough term for long-range fields (108 atoms): 3,189 s on 16 vCPUs (Intel Xeon).", "r²SCAN+rVV10 single points in our DFT code, with a search for lower electronic states, 3 runs (108 to 216 atoms): 496 to 1,939 s each on 16 vCPUs (AMD EPYC).", "r²SCAN+rVV10 relaxations and elastic bands of the clean wall in the defect's cell, in our DFT code, with starts or steps proposed by the learned potential PET-MAD (216 atoms): 3,332 s on 32 vCPUs (Intel Xeon).", "r²SCAN+rVV10 relaxations of the defect with the wall at one place, in our DFT code, with starts or steps proposed by the learned potential PET-MAD, 6 runs (215 atoms): 524 to 1,461 s each on 16 vCPUs (AMD EPYC, Intel Xeon).", "r²SCAN+rVV10 relaxations in our DFT code, where the defect's forms at the wall's places differed, from each other's (215 atoms): 3,259 s on 16 vCPUs (Intel Xeon).", "a search by the learned potential PET-MAD for forms of the defect with one anion moved far, and r²SCAN+rVV10 relaxations in our DFT code of any low ones, 6 runs: 271 to 345 s each on 16 vCPUs (AMD EPYC, Intel Xeon).", "r²SCAN+rVV10 elastic bands of one step of the wall, in our DFT code, with starts or steps proposed by the learned potential PET-MAD, 2 runs (215 atoms): 2,778 to 4,957 s each on 16 vCPUs (Intel Xeon).", "r²SCAN relaxation of the unit cell in our DFT code, with starts or steps proposed by the learned potential PET-MAD, and its Berry phases, 2 runs (12 atoms): 61 to 97 s each on 8 vCPUs (AMD EPYC).", "r²SCAN single points in our DFT code, with a search for lower electronic states, 2 runs (215 to 216 atoms): 1,747 to 2,855 s each on 16 vCPUs (AMD EPYC, Intel Xeon).", "PBEsol relaxation of the unit cell in our DFT code, with starts or steps proposed by the learned potential PET-MAD, and its Berry phases, 2 runs (12 atoms): 62 to 91 s each on 8 vCPUs (AMD EPYC).", "PBEsol single points in our DFT code, with a search for lower electronic states, 2 runs (215 to 216 atoms): 517 to 712 s each on 16 vCPUs (Intel Xeon).", "LDA relaxation of the unit cell in our DFT code, with starts or steps proposed by the learned potential PET-MAD, and its Berry phases, 2 runs (12 atoms): 55 to 94 s each on 8 vCPUs (AMD EPYC).", "LDA single points in our DFT code, with a search for lower electronic states, 2 runs (215 to 216 atoms): 250 to 363 s each on 16 vCPUs (AMD EPYC).", "HSE06 relaxation of the unit cell in our DFT code, with starts or steps proposed by the learned potential PET-MAD, 2 runs (12 atoms): 60 to 105 s each on 8 vCPUs (AMD EPYC).", "HSE06 single points in our DFT code, with a search for lower electronic states, 2 runs (215 to 216 atoms): 3,801 to 12,173 s each on 32 vCPUs (Intel Xeon)."]}